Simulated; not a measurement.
{"film": "Cu", "face": "Cu(111)", "precursor": "Cu(hfac)(vtms)", "co_reactants": ["O2"], "abbreviations": {"vtms": "vinyltrimethylsilane, SiC5H12", "Hhfac": "hexafluoroacetylacetone (enol), C5H2O2F6", "hfac": "hexafluoroacetylacetonate, C5HO2F6"}, "about": "A calculated cycle of thermal atomic layer deposition (ALD), in growth on one face of the film itself, so it says nothing of nucleation on another material. Its values are calculated, and use a measurement only where they say so. The precursor and the process may never have been tried, and volatility wasn't calculated. * marks an adsorbed species, (g) a gas and (s) a solid. Formulas show which atoms are joined, and no multiple bonds.", "caveat": "In rev-vdW-DF2's tests of this slab with Cl, CO and an adatom, a finer k-mesh than the energies' moved an energy of adsorption by up to 0.02 eV (1.4%), a wider cell (where the site was the same) by 0.03 eV (2.2%), and more held layers by 0.04 eV (3.0%), where the percentages are of those energies' mean size.", "series": ["Thermal ALD on Cu(111) with O2, in which the metal's precursor changes", "Thermal ALD on Cu(111) from Cu(hfac)(vtms), in which the co-reactant changes", "Thermal ALD from Cu(hfac)(vtms) and O2, in which the film or its face changes"], "method": {"slab": "The slab was cut from the crystal at rev-vdW-DF2's lattice (a = 3.608 Å), and is 6.2 Å thick, with its lowest 50% of atoms held.", "dft": "Plane-wave PAW DFT in our DFT code. Each adsorbed fragment and each step was calculated alone on a slab about 11 to 14 Å wide. Learned potentials proposed poses and paths, and rev-vdW-DF2 gave the structures and the adsorbates' harmonic vibrations. r²SCAN+rVV10, optB88-vdW and RPBE are single points on those. optB88-vdW is close kin to rev-vdW-DF2, so their agreement shows little. RPBE has no dispersion, and can leave a molecule unbound on those structures, which acts as a false barrier to its landing, so its kinetics means little for bulky precursors.", "network": "The steps were listed by rule: the loss of each ligand, the scissions of small fragments, chosen transfers of H and of ligands, and the ways to volatile products. A step outside that list may be faster. A metal complex or silane that any of our cycles doses is taken only in the pose in which it lands, even where a step makes it on the face. Some have a form that is lower by 0.2 to about 2 eV, so such a step can be far too slow. A larger ligand breaks down only by the one or two routes that a rough search with the learned potential PET-MAD found easiest, and takes H in one order. That choice matters: for one Ru precursor, adding other cycles' carbon fragments cut the growth 7 to 600 times, and the precursor's own deposition thousands of times.", "rates": "Harmonic transition-state theory, on the adsorbates' own modes less a saddle's lowest, with those under 50 cm⁻¹ raised to that, and ideal gases with their full entropy. There's no tunnelling, and equivalent paths count once. Diffusion and a molecule's landing in its adsorbed state are assumed to have no barrier. An atom joins or leaves a solid, with no barrier, as a bare adatom. On a flat face a lone one usually lies well above the solid, so the last ligand may leave more easily at a real step or island. A metal atom can also do so with one of the face's O, as at a kink, and in a further run with one halogen. Either can give etching, which may or may not be real. Where DFT's layers of a compound film's own elements, or of Al or Zn, gather into islands, atoms also pass straight between those and the solids, which can speed etching as well as growth, though a step's values are a lone adatom's. Other atoms first have to leave theirs.", "simulation": "Our own mean-field rate equations, with 15 sites a nm² and nothing fitted to measurements, ran from the clean face for up to 100 cycles. Residues can go on building up for thousands, so even a growth that isn't marked as still changing may later fall, or stop. By-products never return, one with a metal, Si or B but no C or H leaves no faster than its vapour pressure in that functional allows (where it isn't also a reactant, and the calculated solids and 100 Pa of O2 can make it up; RPBE's is often many powers of ten above the others', and can give false etching), and the face keeps its structure. In a cycle, residues stay on top and block the face, and a solid that their chemical potentials favour is only noted. The precursor was also run by itself, on the steps that all its cycles on this face share, and once more with its metal's carbides, nitrides, oxides and phosphides free to grow and one atomic layer of the film within reach. Any carbon of its own can also become graphite, with no barrier, in a third such run, and in no other. In those three its own O, and its N except on a nitride, are crowded as its other fragments are. No other solid has a surface of its own, so the model can miss the growth of an oxide that ends a real window. The cycles ended sooner only where they repeated exactly, or were very slow to integrate. Any others are marked as still changing if their deposit varied by over 5% plus 0.005 atoms a nm² in the last 30, unless they swing. A swing's mean can depend on the time steps. Bare foreign adatoms that are under 1e-20 a site name no solid, unless the face also holds islands of them, or bare carbon chains.", "crowding": "A fragment's binding weakens as in DFT's layers of it, or of one with the same two or more atoms other than H, and steeply beyond the densest, which a small cell can make too sharp for a large ligand. Any other, and NH3, is raised by the layer's spreading pressure times its van der Waals footprint, and if it's volatile by at most its binding. Any attraction in DFT's layers is left out, unless single atoms gather into islands. A gas with a calculated vapour pressure counts as volatile above 1e-4 Pa, a sharp switch that can itself start or stop the growth. Only this cycle's own layers lend their curves, so another cycle on this face may crowd the same fragment differently. A molecule that may lie on top of the layer takes almost no room, so one that evaporates slowly can pile up past a layer. A metal complex's saddle is raised as its reactants are, and any other by the mean of its two sides. There are no hydrogen bonds between unlike species, so NH3 and H2O are hindered too much. In 5678 of our rev-vdW-DF2 calculations of a fragment or a saddle in a layer of another, made after this rule was chosen, the mean rise was 0.52 eV, and 0.80 eV by this rule, whose mean error was 0.50 eV (77% of the rises' mean size). 40% of those layers were of O, CO, Cl or F, and 75% on pure metals. A full layer can jam, since a step's products need their whole size in it, which can give a false lack of growth. Growth can be very sensitive to those sizes: making one residue 7% smaller cut one cycle's a hundredfold, and giving fragments that differ only in H their own sizes, in place of one, moved some onsets by over 200 K, in several functionals alike. The model also assumes that H crowds only H, that bare metal atoms crowd only each other, that a co-reactant's own O, N, halogen, Si, B, Al or Zn species crowd only each other (but for O beside a halide or oxide precursor), and that all the rest crowd each other. In DFT's layers those groups do crowd each other. The assumption stands in for a real layer's defects and for reactions on top of it, so the groups' amounts can add up to more than a real face holds. One further run has a single group. Where a layer was calculated in two cells, and its lone fragment binds more strongly in the wider one than in the narrower, that gain is left out, as is any smaller repulsion."}, "checks_against_measurements": ["This model missed our pass mark against published processes (70% of each outcome right, and temperatures within 50 K, better than guessing their median and 75% in order). So did an earlier version, whose cases guided its changes. It ran at its own doses, on flat faces, and is fitted to no case, but wasn't built blind to any. Growth counted, self-limited or not, at any temperature that the paper tried, unless one foreign solid stayed favoured. The figures are rev-vdW-DF2's. Its new cases are too few for a pass. Of 6 processes that grew the metal, it grew it in 3, but all of those are just old cases with one more dose. In 6 that grew an oxide or a nitride, it grew no metal, but nothing else either. For 7 precursors, its temperatures of decomposition were a mean 219 K from the published ones (42% of the absolute temperature; +162 K with its sign), or 120 K (23%; +40 K) if their carbon can become graphite, against 85 K for guessing their median. Many of the published ones are only upper bounds, and one is disputed. On the old cases, which are no test of the changes, it grew the metal in 19 of the 24 that did (RPBE in 4, and rev-vdW-DF2 in 2 if every adsorbate crowds every other), and wrongly in 3 of the 11 that didn't. It was off by 78 K (16%; +58 K) in 18 lowest reported temperatures of growth, against 47 K for guessing, and by 267 K (50%; +255 K) in 8 of decomposition, or 126 K (24%; +37 K) with graphite, against 86 K. Temperatures outside 50 to 650 °C count as those ends, and without graphite 9 of the 15 precursors didn't decompose below 650 °C. Most of the processes that grew the metal burn the ligands of Ru, Rh or Ir, and none confirms the model's growth from a chloride, or of a silicide or an aluminide.", "The model also missed our pass mark on published processes for Co, Cu, Ni, Pt, W and four nitrides, with no silicide or aluminide among them. They were listed beforehand, but the model was then changed after runs on closely related cycles, and a few weren't calculated. In rev-vdW-DF2 it grew the metal in 13 of 15 that did (7 if every adsorbate crowds every other, and 4 in RPBE), though two of those were only a Cu precursor's own decomposition. The count stayed at 13 until more of nitrogen's steps were added, which made it 14, but that came after these results had been seen, so the gain is no test. It grew the metal in just 2 of 12 more that had been set aside as poorer tests. It grew a conducting nitride in 2 of 10 that did, and only from 450 °C. Of 28 that gave an oxide, another nitride or nothing, it wrongly grew the conductor in 11 (4 with that crowding), and nothing in 14. With O₂ or O₃ as the only co-reactant, all 12 processes of Co, Cu, Ni and W really gave oxides, but it gave the metal in 7. It was off by a mean 122 K (23% of the absolute temperature; +89 K with its sign) in 11 lowest reported temperatures of growth, most of all on the nitrides, against 79 K for guessing their median. In 11 temperatures of decomposition, many only bounds and none on Cu or Ni, it was off by 264 K (51%; +264 K), or 135 K (26%; +84 K) with graphite, against 66 K. Those figures count as 650 °C the 2 that didn't grow below that, and the 7 that didn't decompose (1 with graphite).", "Against the tabulated enthalpies of 26 whole reactions of 12 precursors (halides, carbonyls and RuO₄), for each molecule of precursor, the mean absolute error was 1.57 eV (47% of the mean size) in rev-vdW-DF2, 1.59 (47%) in r²SCAN+rVV10, 1.94 (57%) in optB88-vdW and 1.76 (52%) in RPBE. Every one was too far uphill in every method, so the methods' spread doesn't show this error. VASP repeated three of them in all but RPBE, and was a further 0.05 to 0.36 eV uphill (2% to 13% of the error). In rev-vdW-DF2, 93 differences between them of over 0.3 eV (5.1 on average) were 15% off, and 95% had the right sign. So rev-vdW-DF2 missed our pass mark (0.5 eV and 15%). For 3 that burn two precursors' ligands, the mean absolute error was 5.53 eV (8.9% of the mean size) in rev-vdW-DF2, 4.46 (7.1%) in r²SCAN+rVV10, 5.67 (9.1%) in optB88-vdW and 4.88 (7.8%) in RPBE. So rev-vdW-DF2 missed our pass mark (the same).", "Against 15 barriers of small molecules on Ru, Rh, Ir and NiAl, derived from measurements (three are those of functionals that match molecular beams, one of them RPBE), the mean absolute error was 0.41 eV (46% of the mean size) in rev-vdW-DF2, 0.50 (55%) in r²SCAN+rVV10, 0.35 (39%) in optB88-vdW and 0.16 (18%) in RPBE. On average rev-vdW-DF2 put the 7 from the gas 0.56 eV (77%) too low, the 5 splittings on the surface 0.29 eV (31%) too low and the 3 recombinations 0.28 eV (22%) too high. In rev-vdW-DF2, 29 differences between them of over 0.2 eV (0.87 on average) were 58% off, and 86% had the right sign. So rev-vdW-DF2 missed our pass mark (0.2 eV and 25%, with differences under 50% off and 85% right in sign). RPBE met it. Trends between faces are barely tested. No measured case had a halogen, a precursor or a large ligand, or was on Mo or a silicide.", "Against 9 binding energies of H, O and small molecules on Ru, Rh and Ir, derived from measurements, the mean absolute error was 0.33 eV (29% of the mean size) in rev-vdW-DF2, 0.49 (43%) in r²SCAN+rVV10, 0.33 (29%) in optB88-vdW and 0.29 (25%) in RPBE. In rev-vdW-DF2, all of them were too strong. RPBE's error is mostly that of NH₃ and two alkanes, which it binds too weakly or not at all. So rev-vdW-DF2 missed our pass mark (0.2 eV and 25%, with differences under 50% off and 85% right in sign). Trends between faces are barely tested. No measured case had a halogen, a precursor or a large ligand, or was on Mo or a compound."], "this_network": {"fragments": 121, "steps": {"with a saddle": 185, "with no saddle on their lowest proposed path": 1, "with an estimated top": 4, "dropped, since a fragment of theirs falls apart by itself": 1}, "layers": 14}, "how_steps_are_given": "All are for the bare face, and count from reactants that lie apart, so crowding changes them. A rate is the constant times each reactant's coverage, and a landing's is for one site at its dose's pressure. The lists of fastest steps rank only scissions, chosen transfers and desorption, and not additions or most other reverse steps, which may be faster.", "cycle": {"simulation": "rev-vdW-DF2's at 625 °C", "outcome": "self-limited growth", "its last cycle's balance for each Cu atom, to two figures, without traces but with side reactions, which an endless supply of gas can make huge": "Cu(hfac)(vtms)(g) + 1.8 O2(g) → Cu(s) + vtms(g) + 1.2 CF4(g) + 0.045 CF2O(g) + 1.9 CO2(g) + 1.8 CO(g) + HF(g)", "route": "One closed route along that cycle's net flows, for one unit of Cu. Others run beside it, so its net reaction needn't be the balance.", "net": {"reaction": "Cu(hfac)(vtms)(g) + 21/16 O2(g) → Cu(s) + vtms(g) + 5/4 CF4(g) + 7/8 CO2(g) + 23/8 CO(g) + HF(g)", "electronic energy, and free energy at 200, 300 and 400 °C with each gas at 1 bar, in eV": {"rev-vdW-DF2": [-3.36, -7.18, -7.91, -8.64], "r²SCAN+rVV10": [-3.06, -6.88, -7.61, -8.34], "optB88-vdW": [-3.45, -7.27, -8.01, -8.73], "RPBE": [-4.34, -8.17, -8.9, -9.62]}, "by_other_methods": {"about": "Enthalpy at 298 K, partly from measurement. The gases and the solid's free atoms are in each method, in Gaussians, with rev-vdW-DF2's vibrations. It has no spin–orbit coupling, whose lowering of a heavy atom would put deposition further downhill. No rate or simulation uses it. Against the tabulated enthalpies of 12 reductions of gaseous halides and oxides by H₂, the mean absolute error was 0.46 eV (20% of the mean size) in ωB97M-V, 0.55 (23%) in ωB97M(2) and 0.35 (15%) in CCSD(T). So ωB97M-V missed our pass mark (0.5 eV and 15%). On the 26 reactions by which the slabs' methods were checked, the mean absolute error was 0.72 eV (21% of the mean size) in ωB97M-V, 0.85 (25%) in ωB97M(2) and 0.32 (9.4%) in CCSD(T). On the 3 that burn ligands, the mean absolute error was 1.68 eV (2.7% of the mean size) in ωB97M-V, 1.68 (2.7%) in ωB97M(2) and 0.32 (2.1%) in CCSD(T) (on the 1 that gave a value). No scored case had Rh or Ir.", "enthalpy_at_25_°C_eV": {"CCSD(T)": -4.88, "ωB97M-V": -4.9, "ωB97M(2)": -4.69}}}, "doses": [{"dose": "Cu(hfac)(vtms)", "sum": "Cu(hfac)(vtms)(g) → Cu(s) + vtms(g) + 5/4 CF4(g) + 2 CO(g) + HF(g) + 7/8 C2*", "steps": [{"step": "Cu(hfac)(vtms)(g) → Cu(hfac)(vtms)*", "rev-vdW-DF2": [-1.21, 0.0, 3.6, 3.6, 3.5], "r²SCAN+rVV10": [-1.69, 0.0, 3.6, 3.6, 3.5], "optB88-vdW": [-1.57, 0.0, 3.6, 3.6, 3.5], "RPBE": [0.81, 0.81, -10.1, -8.4, -7.2]}, {"step": "Cu(hfac)(vtms)* → Cu(vtms)* + hfac*", "rev-vdW-DF2": [0.3, 0.3, 10.7, 11.3, 11.7], "r²SCAN+rVV10": [0.18, 0.18, 11.9, 12.1, 12.2], "optB88-vdW": [0.41, 0.41, 9.4, 10.3, 10.9], "RPBE": [0.07, 0.07, 12.7, 12.7, 12.8], "bonds_at_the_saddle": "Cu–O 2.42 Å", "log10_prefactor": 13.9}, {"step": "hfac* → CF3C(O)CC(CF3)O* + H*", "rev-vdW-DF2": [0.37, 1.15, 1.7, 3.6, 4.9], "r²SCAN+rVV10": [0.22, 1.15, 1.8, 3.6, 4.9], "optB88-vdW": [0.46, 1.26, 0.6, 2.6, 4.1], "RPBE": [0.62, 1.3, 0.2, 2.3, 3.8], "bonds_at_the_saddle": "C–H 1.70 Å", "log10_prefactor": 13.7}, {"step": "CF3C(O)CC(CF3)O* → CF2C(O)CC(CF3)O* + F*", "rev-vdW-DF2": [0.59, 0.94, 3.6, 5.3, 6.5], "r²SCAN+rVV10": [0.36, 0.93, 3.6, 5.3, 6.5], "optB88-vdW": [0.58, 0.91, 3.9, 5.5, 6.7], "RPBE": [0.94, 1.16, 1.2, 3.3, 4.8], "bonds_at_the_saddle": "C–F 1.98 Å", "log10_prefactor": 13.5}, {"step": "CF2C(O)CC(CF3)O* → CF3C(O)CC(CF)O* + F*", "rev-vdW-DF2": [0.03, 0.8, 5.1, 6.5, 7.5], "r²SCAN+rVV10": [-0.21, 0.7, 6.1, 7.3, 8.2], "optB88-vdW": [0.0, 0.75, 5.6, 7.0, 7.9], "RPBE": [0.19, 0.92, 3.8, 5.4, 6.6], "bonds_at_the_saddle": "C–F 2.04 Å", "log10_prefactor": 13.5}, {"step": "CF3C(O)CC(CF)O* → CF2C(O)CC(CF)O* + F*", "rev-vdW-DF2": [0.55, 0.79, 4.9, 6.4, 7.4], "r²SCAN+rVV10": [0.44, 0.79, 5.0, 6.4, 7.4], "optB88-vdW": [0.51, 0.75, 5.4, 6.7, 7.7], "RPBE": [0.67, 0.93, 3.4, 5.1, 6.3], "bonds_at_the_saddle": "C–F 2.06 Å", "log10_prefactor": 13.3}, {"step": "CF2C(O)CC(CF)O* → CF2C(O)CCO* + CF*", "rev-vdW-DF2": [0.09, 0.93, 3.5, 5.2, 6.3], "r²SCAN+rVV10": [0.1, 0.83, 4.5, 6.0, 7.0], "optB88-vdW": [0.05, 0.95, 3.2, 4.9, 6.1], "RPBE": [-0.14, 1.17, 0.9, 3.0, 4.4], "bonds_at_the_saddle": "C–C 2.13 Å", "log10_prefactor": 13.3}, {"step": "Cu(vtms)* → Cu* + vtms*", "note": "Its top is the highest of several saddles.", "rev-vdW-DF2": [0.73, 0.81, 4.4, 5.9, 7.0], "r²SCAN+rVV10": [0.72, 0.84, 4.2, 5.7, 6.8], "optB88-vdW": [0.73, 0.79, 4.7, 6.2, 7.2], "RPBE": [1.13, 1.13, 0.9, 3.1, 4.6], "bonds_at_the_saddle": "Cu–C 3.09 Å", "log10_prefactor": 13.1}, {"step": "vtms* → vtms(g)", "rev-vdW-DF2": [0.59, 0.59, 11.5, 12.5, 13.1], "r²SCAN+rVV10": [0.9, 0.9, 8.2, 9.7, 10.8], "optB88-vdW": [0.66, 0.66, 10.7, 11.8, 12.6], "RPBE": [-0.61, 0.0, 13.0, 13.1, 13.1], "log10_prefactor": 17.7}, {"step": "CF2C(O)CCO* → CFC(O)CCO* + F*", "rev-vdW-DF2": [-0.16, 0.58, 7.0, 8.1, 8.8], "r²SCAN+rVV10": [-0.4, 0.51, 7.8, 8.8, 9.4], "optB88-vdW": [-0.17, 0.56, 7.3, 8.3, 9.0], "RPBE": [-0.02, 0.69, 5.9, 7.2, 8.1], "bonds_at_the_saddle": "C–F 2.15 Å", "log10_prefactor": 13.2}, {"step": "CFC(O)CCO* → CFCO* + CCO*", "rev-vdW-DF2": [0.15, 0.59, 7.2, 8.3, 9.0], "r²SCAN+rVV10": [-0.03, 0.57, 7.4, 8.4, 9.2], "optB88-vdW": [0.21, 0.58, 7.3, 8.3, 9.1], "RPBE": [0.16, 0.61, 7.0, 8.1, 8.9], "bonds_at_the_saddle": "C–C 2.25 Å", "log10_prefactor": 13.5}, {"step": "CFCO* → CCO* + F*", "rev-vdW-DF2": [-1.49, 0.33, 9.9, 10.5, 11.0], "r²SCAN+rVV10": [-1.73, 0.44, 8.7, 9.6, 10.2], "optB88-vdW": [-1.6, 0.22, 11.0, 11.5, 11.8], "RPBE": [-1.52, 0.25, 10.7, 11.2, 11.6], "bonds_at_the_saddle": "C–F 1.78 Å", "log10_prefactor": 13.4}, {"step": "CCO* → CO* + C*", "times": "2", "rev-vdW-DF2": [1.94, 2.43, -12.3, -7.8, -4.7], "r²SCAN+rVV10": [1.86, 2.45, -12.5, -8.0, -4.9], "optB88-vdW": [2.0, 2.46, -12.5, -8.1, -4.9], "RPBE": [2.12, 2.56, -13.6, -8.9, -5.7], "bonds_at_the_saddle": "C–C 2.06 Å", "log10_prefactor": 13.6}, {"step": "CO* → CO(g)", "times": "2", "rev-vdW-DF2": [0.93, 0.93, 6.4, 7.9, 9.0], "r²SCAN+rVV10": [1.14, 1.14, 4.1, 6.1, 7.4], "optB88-vdW": [0.86, 0.86, 7.1, 8.5, 9.5], "RPBE": [0.47, 0.47, 11.2, 11.9, 12.4], "log10_prefactor": 16.1}, {"step": "2 C* → C2*", "times": "7/8", "note": "Its top isn't a converged saddle, but is held where a learned potential's was.", "rev-vdW-DF2": [-3.13, 0.0, 13.0, 13.1, 13.1], "r²SCAN+rVV10": [-3.19, 0.0, 13.0, 13.1, 13.1], "optB88-vdW": [-3.19, 0.0, 13.0, 13.1, 13.1], "RPBE": [-3.19, 0.0, 13.0, 13.1, 13.1], "log10_prefactor": 13.1}, {"step": "C* + F* → CF*", "times": "1/4", "rev-vdW-DF2": [-0.65, 1.08, 1.9, 3.9, 5.3], "r²SCAN+rVV10": [-0.35, 1.31, -0.6, 1.9, 3.6], "optB88-vdW": [-0.61, 1.09, 1.8, 3.8, 5.2], "RPBE": [-0.87, 0.99, 2.9, 4.7, 6.0], "bonds_at_the_saddle": "C–F 2.08 Å", "log10_prefactor": 13.4}, {"step": "CF* + F* → CF2*", "times": "5/4", "rev-vdW-DF2": [0.32, 1.01, 2.7, 4.6, 5.9], "r²SCAN+rVV10": [0.57, 1.21, 0.6, 2.8, 4.4], "optB88-vdW": [0.33, 0.99, 2.9, 4.8, 6.1], "RPBE": [0.17, 0.96, 3.2, 5.0, 6.3], "bonds_at_the_saddle": "F–C 2.03 Å", "log10_prefactor": 13.5}, {"step": "CF2* + F* → CF3*", "times": "5/4", "rev-vdW-DF2": [-0.24, 0.25, 10.0, 10.5, 10.8], "r²SCAN+rVV10": [-0.04, 0.32, 9.3, 9.9, 10.3], "optB88-vdW": [-0.23, 0.24, 10.2, 10.6, 11.0], "RPBE": [-0.44, 0.2, 10.6, 11.0, 11.2], "bonds_at_the_saddle": "C–F 2.24 Å", "log10_prefactor": 12.7}, {"step": "CF3* + F* → CF4*", "times": "5/4", "rev-vdW-DF2": [-0.23, 1.59, -3.1, -0.1, 2.0], "r²SCAN+rVV10": [0.05, 1.81, -5.4, -2.0, 0.3], "optB88-vdW": [-0.13, 1.61, -3.3, -0.3, 1.8], "RPBE": [-0.73, 1.25, 0.5, 2.9, 4.5], "bonds_at_the_saddle": "F–C 2.14 Å", "log10_prefactor": 13.9}, {"step": "CF4* → CF4(g)", "times": "5/4", "rev-vdW-DF2": [0.13, 0.13, 13.0, 13.1, 13.1], "r²SCAN+rVV10": [0.2, 0.2, 12.9, 13.1, 13.1], "optB88-vdW": [0.2, 0.2, 13.0, 13.1, 13.1], "RPBE": [-0.08, 0.0, 13.0, 13.1, 13.1], "log10_prefactor": 14.3}, {"step": "F* + H* → HF*", "rev-vdW-DF2": [0.23, 1.08, 2.9, 4.8, 6.2], "r²SCAN+rVV10": [0.61, 1.38, -0.3, 2.2, 4.0], "optB88-vdW": [0.25, 1.1, 2.7, 4.7, 6.1], "RPBE": [-0.12, 0.96, 4.2, 5.9, 7.2], "bonds_at_the_saddle": "F–H 1.49 Å", "log10_prefactor": 14.4}, {"step": "HF* → HF(g)", "rev-vdW-DF2": [0.15, 0.15, 11.9, 12.1, 12.2], "r²SCAN+rVV10": [0.2, 0.2, 11.4, 11.6, 11.8], "optB88-vdW": [0.17, 0.17, 11.7, 11.9, 12.0], "RPBE": [0.02, 0.02, 13.0, 13.1, 13.1], "log10_prefactor": 13.4}, {"step": "Cu* → Cu(s)", "reaction_energy_eV": {"rev-vdW-DF2": -0.81, "r²SCAN+rVV10": -0.97, "optB88-vdW": -0.76, "RPBE": -0.7}}]}, {"dose": "O2", "sum": "21/16 O2(g) + 7/8 C2* → 7/8 CO2(g) + 7/8 CO(g)", "steps": [{"step": "O2(g) → O2*", "times": "21/16", "rev-vdW-DF2": [-0.99, 0.0, 5.2, 5.1, 5.1], "r²SCAN+rVV10": [-1.16, 0.0, 5.2, 5.1, 5.1], "optB88-vdW": [-1.06, 0.0, 5.2, 5.1, 5.1], "RPBE": [-0.18, 0.0, 3.2, 3.0, 2.9]}, {"step": "O2* → 2 O*", "times": "21/16", "rev-vdW-DF2": [-2.51, 0.09, 12.3, 12.4, 12.5], "r²SCAN+rVV10": [-2.81, 0.12, 12.0, 12.2, 12.4], "optB88-vdW": [-2.51, 0.08, 12.4, 12.6, 12.6], "RPBE": [-2.35, 0.13, 11.9, 12.1, 12.3], "bonds_at_the_saddle": "O–O 1.74 Å", "log10_prefactor": 13.3}, {"step": "C2* + O* → CCO*", "times": "7/8", "rev-vdW-DF2": [-1.55, 1.54, -3.0, -0.2, 1.8], "r²SCAN+rVV10": [-1.17, 1.84, -6.2, -2.8, -0.4], "optB88-vdW": [-1.55, 1.54, -3.0, -0.2, 1.8], "RPBE": [-2.01, 1.5, -2.5, 0.2, 2.2], "bonds_at_the_saddle": "C–O 1.82 Å", "log10_prefactor": 13.4}, {"step": "CCO* + O* → CC(O)O*", "times": "7/8", "rev-vdW-DF2": [0.86, 1.18, 0.2, 2.4, 3.9], "r²SCAN+rVV10": [1.08, 1.3, -1.1, 1.3, 3.0], "optB88-vdW": [0.9, 1.21, -0.1, 2.1, 3.6], "RPBE": [0.78, 1.28, -0.9, 1.5, 3.1], "bonds_at_the_saddle": "C–O 1.79 Å", "log10_prefactor": 12.8}, {"step": "CC(O)O* → CO2* + C*", "times": "7/8", "rev-vdW-DF2": [0.43, 0.76, 5.6, 7.0, 8.0], "r²SCAN+rVV10": [0.47, 0.78, 5.4, 6.9, 7.9], "optB88-vdW": [0.41, 0.75, 5.7, 7.1, 8.1], "RPBE": [0.1, 0.69, 6.3, 7.6, 8.5], "bonds_at_the_saddle": "C–C 2.13 Å", "log10_prefactor": 13.7}, {"step": "CO2* → CO2(g)", "times": "7/8", "rev-vdW-DF2": [0.14, 0.14, 12.6, 12.7, 12.8], "r²SCAN+rVV10": [0.21, 0.21, 11.9, 12.1, 12.2], "optB88-vdW": [0.19, 0.19, 12.1, 12.3, 12.4], "RPBE": [-0.08, 0.0, 13.0, 13.1, 13.1], "log10_prefactor": 14.0}, {"step": "C* + O* → CO*", "times": "7/8", "rev-vdW-DF2": [-2.74, 0.99, 3.0, 4.8, 6.1], "r²SCAN+rVV10": [-2.49, 1.15, 1.2, 3.3, 4.8], "optB88-vdW": [-2.74, 0.99, 3.0, 4.8, 6.1], "RPBE": [-3.07, 0.97, 3.2, 5.0, 6.2], "bonds_at_the_saddle": "C–O 2.02 Å", "log10_prefactor": 13.5}, {"step": "CO* → CO(g)", "times": "7/8", "values": "as above"}]}]}, "competing_reactions": {"fastest_steps_of_each_reactant_and_ligand": {"Cu(hfac)(vtms)*": [{"step": "Cu(hfac)(vtms)* → Cu(vtms)* + hfac*", "values": "as above"}, {"step": "Cu(hfac)(vtms)* → Cu(hfac)(vtms)(g)", "rev-vdW-DF2": [1.21, 1.21, 5.1, 7.3, 8.7], "r²SCAN+rVV10": [1.69, 1.69, 0.1, 3.1, 5.2], "optB88-vdW": [1.57, 1.57, 1.3, 4.1, 6.0], "RPBE": [-0.81, 0.0, 13.0, 13.1, 13.1], "log10_prefactor": 17.9}, {"step": "Cu(hfac)(vtms)* + H* → Cu(vtms)* + Hhfac*", "note": "Its top is the highest of several saddles.", "rev-vdW-DF2": [0.4, 0.88, 4.7, 6.2, 7.3], "r²SCAN+rVV10": [0.72, 1.07, 2.7, 4.6, 5.9], "optB88-vdW": [0.51, 0.93, 4.1, 5.7, 6.9], "RPBE": [-0.31, 0.8, 5.5, 6.9, 7.9], "bonds_at_the_saddle": "Cu–O 2.01 Å, O–H 1.31 Å", "log10_prefactor": 14.0}], "O2*": [{"step": "O2* → 2 O*", "values": "as above"}, {"step": "O2* → O2(g)", "rev-vdW-DF2": [0.99, 0.99, 6.3, 8.0, 9.2], "r²SCAN+rVV10": [1.16, 1.16, 4.5, 6.6, 8.0], "optB88-vdW": [1.06, 1.06, 5.6, 7.4, 8.7], "RPBE": [0.18, 0.18, 13.0, 13.1, 13.1], "log10_prefactor": 16.8}], "vtms*": [{"step": "vtms* → vtms(g)", "values": "as above"}, {"step": "vtms* → Si(CH3)3* + CH2CH*", "rev-vdW-DF2": [0.44, 0.88, 2.6, 4.2, 5.4], "r²SCAN+rVV10": [0.26, 0.8, 3.5, 5.0, 6.0], "optB88-vdW": [0.54, 0.97, 1.7, 3.5, 4.7], "RPBE": [0.67, 1.17, -0.5, 1.6, 3.2], "bonds_at_the_saddle": "C–Si 2.49 Å", "log10_prefactor": 12.0}, {"step": "vtms* → Si(CH3)2(CHCH2)* + CH3*", "rev-vdW-DF2": [0.35, 1.42, -2.9, -0.3, 1.5], "r²SCAN+rVV10": [0.13, 1.32, -1.9, 0.6, 2.3], "optB88-vdW": [0.47, 1.54, -4.2, -1.4, 0.6], "RPBE": [0.72, 1.84, -7.4, -4.0, -1.7], "bonds_at_the_saddle": "Si–C 2.25 Å", "log10_prefactor": 12.2}], "hfac*": [{"step": "hfac* + O* → CF3C(O)CC(CF3)O* + OH*", "rev-vdW-DF2": [-0.19, 0.71, 6.3, 7.3, 8.1], "r²SCAN+rVV10": [-0.28, 0.77, 5.6, 6.7, 7.6], "optB88-vdW": [-0.12, 0.77, 5.6, 6.8, 7.6], "RPBE": [0.05, 0.87, 4.5, 5.9, 6.8], "bonds_at_the_saddle": "C–H 1.35 Å, H–O 1.30 Å", "log10_prefactor": 13.5}, {"step": "hfac* → CF2C(O)CHC(CF3)O* + F*", "rev-vdW-DF2": [0.14, 0.92, 3.3, 4.9, 6.0], "r²SCAN+rVV10": [-0.16, 0.85, 4.0, 5.5, 6.5], "optB88-vdW": [0.12, 0.87, 3.8, 5.3, 6.4], "RPBE": [0.69, 1.33, -1.2, 1.2, 2.9], "bonds_at_the_saddle": "C–F 1.93 Å", "log10_prefactor": 13.0}, {"step": "hfac* → CF3C(O)CC(CF3)O* + H*", "values": "as above"}]}, "the_precursor_alone": {"gases_given_off_less_taken_up_per_nm2": {"Cu(hfac)(vtms)(g)": -3.3, "vtms(g)": 3.3, "HF(g)": 2.0, "Cu(hfac)2(g)": 0.3, "C2H2(g)": 0.24, "Hhfac(g)": 0.067, "H2(g)": 0.0099}, "left_on_each_nm2": {"CF3C(O)CC(CF3)O*": 2.1, "F*": 1.2, "CCO*": 1.1}, "one_of_its_routes": "Cu(hfac)(vtms)(g) → 1/2 Cu(s) + 1/2 Cu(hfac)2(g) + vtms(g)", "steps": [{"step": "Cu(hfac)(vtms)(g) → Cu(hfac)(vtms)*", "values": "as above"}, {"step": "Cu(hfac)(vtms)* → Cu(vtms)* + hfac*", "values": "as above"}, {"step": "Cu(vtms)* → Cu* + vtms*", "values": "as above"}, {"step": "Cu* + hfac* → Cu(hfac)*", "times": "1/2", "rev-vdW-DF2": [-0.62, 0.06, 11.7, 11.8, 11.9], "r²SCAN+rVV10": [-0.56, 0.12, 11.2, 11.4, 11.5], "optB88-vdW": [-0.59, 0.04, 12.0, 12.1, 12.1], "RPBE": [-1.07, 0.0, 12.4, 12.4, 12.4], "bonds_at_the_saddle": "Cu–O 3.89 Å", "log10_prefactor": 12.4}, {"step": "Cu(hfac)* + hfac* → Cu(hfac)2*", "times": "1/2", "rev-vdW-DF2": [-0.04, 0.06, 11.8, 11.9, 12.0], "r²SCAN+rVV10": [0.01, 0.12, 11.1, 11.3, 11.5], "optB88-vdW": [-0.16, 0.0, 13.0, 12.9, 12.8], "RPBE": [0.17, 0.21, 10.1, 10.5, 10.8], "bonds_at_the_saddle": "Cu–O 2.46 Å", "log10_prefactor": 12.4}, {"step": "Cu(hfac)2* → Cu(hfac)2(g)", "times": "1/2", "rev-vdW-DF2": [1.65, 1.65, 0.3, 3.3, 5.3], "r²SCAN+rVV10": [2.08, 2.08, -4.2, -0.5, 2.1], "optB88-vdW": [2.04, 2.04, -3.8, -0.1, 2.4], "RPBE": [-0.42, 0.0, 13.0, 13.1, 13.1], "log10_prefactor": 17.8}, {"step": "vtms* → vtms(g)", "values": "as above"}, {"step": "Cu* → Cu(s)", "times": "1/2", "values": "as above"}]}, "by_thermodynamics": {"Cu(hfac)(vtms)": {"reaction": "Cu(hfac)(vtms)(g) → SiO2(s) + Cu(s) + 33/4 C(s) + 7/4 CH4(g) + 6 HF(g)", "electronic energy, and free energy at 200, 300 and 400 °C with each gas at 1 bar, in eV": {"rev-vdW-DF2": [-8.85, -13.02, -13.82, -14.61], "r²SCAN+rVV10": [-8.83, -13.0, -13.8, -14.59], "optB88-vdW": [-8.92, -13.08, -13.89, -14.68], "RPBE": [-7.66, -11.83, -12.64, -13.43]}}, "O2": {"reaction": "4 Cu(s) + O2(g) → 2 Cu2O(s)", "electronic energy, and free energy at 200, 300 and 400 °C with each gas at 1 bar, in eV": {"rev-vdW-DF2": [-2.82, -2.08, -1.93, -1.79], "r²SCAN+rVV10": [-2.95, -2.21, -2.06, -1.92], "optB88-vdW": [-3.21, -2.47, -2.33, -2.18], "RPBE": [-1.99, -1.24, -1.1, -0.95]}}}, "decomposition_in_the_gas": {"method": "Single points in Gaussian bases in our DFT code, on PBE0-D3(BJ) structures, for the single steps that a search with the learned potential OrbMol-v2 found likeliest. Saddles have transition-state theory's rates, and bonds that break without one a ceiling, from rejoining at every collision. Surfaces, chains and routes of several steps aren't counted, and can be far faster. Against 5 measured rates of silanes' and aluminium alkyls' eliminations at high pressure, the rates were off by a mean factor of 18.1 in ωB97M-V, 19.8 in PBE0-D3(BJ) and 86.0 in r²SCAN-D4. So ωB97M-V missed our pass mark (tenfold, with differences under 50% off and 85% right in sign). No transition metal's rate was checked, nor the slowing at low pressure. These rates aren't in the simulation.", "Cu(hfac)(vtms)": {"fastest_at_400_°C": "Cu(hfac)(vtms) → Cu(hfac) + vtms", "log10 of a ceiling on the calculated channels' forward rate per second at 200, 300 and 400 °C": {"ωB97M-V": [1.1, 4.4, 6.4], "PBE0-D3(BJ)": [-0.4, 3.1, 5.6], "r²SCAN-D4": [-4.1, 0.1, 3.0], "ωB97M(2)": [-2.0, 1.8, 4.5], "CCSD(T)": [-1.2, 2.4, 5.0]}}, "O2": {"fastest_at_400_°C": "O2 → 2 O", "log10 of a ceiling on the calculated channels' forward rate per second at 200, 300 and 400 °C": {"ωB97M-V": [-48.3, -38.7, -32.0], "PBE0-D3(BJ)": [-49.1, -39.4, -32.5], "r²SCAN-D4": [-51.4, -41.2, -34.1], "ωB97M(2)": [-47.9, -38.4, -31.7], "CCSD(T)": [-45.8, -36.6, -30.2]}}}}, "one_simulated_cycle": {"about": "Cycle 15 of rev-vdW-DF2's simulation at 625 °C, on each nm². Only the largest amounts are given.", "doses": [{"dose": "Cu(hfac)(vtms)", "gases_given_off_less_taken_up": {"CO(g)": 3.9, "CF4(g)": 3.2, "Cu(hfac)(vtms)(g)": -2.6, "vtms(g)": 2.6, "HF(g)": 2.6, "CO2(g)": 2.5, "CF2O(g)": 0.12}, "left_after_its_purge": {"F*": 1.5, "C2*": 1.2, "CCO*": 0.42}}, {"dose": "O2", "gases_given_off_less_taken_up": {"O2(g)": -4.8, "CO2(g)": 2.5, "CO(g)": 0.88}, "left_after_its_purge": {"O*": 4.3, "F*": 1.6}}]}}